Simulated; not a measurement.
{"step": "Ir(cyclo[C(CH2)CHCHCHCH])* → Ir* + cyclo[C(CH2)CHCHCHCH]*", "face": "Ir(100)", "about": "Part of a network of reactions for the thermal atomic layer deposition of Ir on itself. The slab was cut from the crystal at rev-vdW-DF2's lattice (a = 3.859 Å), and is 7.7 Å thick, with its lowest 60% of atoms held. In rev-vdW-DF2 its surface energy is 22% above that of the lowest face that was tried, (111). In rev-vdW-DF2's tests of this slab with Cl, CO and an adatom, a finer k-mesh than the energies' moved an energy of adsorption by up to 0.009 eV (0.5%), a wider cell (where the site was the same) by 0.02 eV (0.9%), and more held layers by 0.06 eV (3.3%), where the percentages are of those energies' mean size. This face is as it was cut. A real clean Ir(100) takes on a denser, nearly hexagonal top layer, which many adsorbates undo, and which wasn't calculated.", "method": "Plane-wave PAW DFT in our DFT code. rev-vdW-DF2 made the structures and vibrations, from starts that learned potentials proposed, and r²SCAN+rVV10, optB88-vdW and RPBE are single points on those structures. optB88-vdW is close kin to rev-vdW-DF2, so their agreement shows little, and RPBE has no dispersion, so it binds large fragments too weakly. A star marks what is adsorbed. Each fragment is alone in its cell on a clean face, where a film that grows is crowded and rough. Energies are electronic, with no zero-point energy unless they say so. The slab is Ir80, with its lowest 48 atoms held, in a cell of 1.19 nm² by 25 Å, with a dipole correction. Its k-mesh is 2×2 shifted for structures and 3×3 shifted for energies, which are extrapolated from a Gaussian smearing of 0.2 eV. Each energy had a search for lower electronic states. rev-vdW-DF2's also tested for a magnet, and the other methods have spin only where it found one. Wavenumbers are with the slab held still, so by the reduced mass the stretch of a bond to one of its atoms is too low, by up to about half where that atom is much the lighter. Reactants and products are each at their lowest found, and apart, from runs that aren't among those timed here. Atoms count as bonded within 1.22 times the sum of their covalent radii plus 0.1 Å, and hollows of different stacking aren't told apart.", "search": "The learned potential PET-MAD began 64 scans, and refined the lowest, which it also tried at 24 other places. Another learned potential climbed from 32 copies of the lowest tops. DFT tried 3 of the lowest paths, and a lower one may exist. Moves between sites and conformers are taken to be faster than the step. One calculator jumped between all these structures, which is the likely cause of any warning on its trajectory's energy.", "known_errors": ["Against 15 barriers of small molecules on Ru, Rh, Ir and NiAl, derived from measurements (three are those of functionals that match molecular beams, one of them RPBE), the mean absolute error was 0.41 eV (46% of the mean size) in rev-vdW-DF2, 0.50 (55%) in r²SCAN+rVV10, 0.35 (39%) in optB88-vdW and 0.16 (18%) in RPBE. On average rev-vdW-DF2 put the 7 from the gas 0.56 eV (77%) too low, the 5 splittings on the surface 0.29 eV (31%) too low and the 3 recombinations 0.28 eV (22%) too high. In rev-vdW-DF2, 29 differences between them of over 0.2 eV (0.87 on average) were 58% off, and 86% had the right sign. So rev-vdW-DF2 missed our pass mark (0.2 eV and 25%, with differences under 50% off and 85% right in sign). RPBE met it. Trends between faces are barely tested. No measured case had a halogen, a precursor or a large ligand, or was on Mo or a silicide.", "In all 26 whole reactions that were checked against tabulated enthalpies (of metal halides, carbonyls and RuO₄), all four methods put the way from the gaseous precursor to the film too far uphill, by a mean 1.6 to 1.9 eV a molecule (47% to 57% of the mean size). Their spread doesn't show this error, and how it's shared among the steps is unknown.", "A random 162 steps were searched again on PET-MAD alone, about three times as hard and from another seed. In rev-vdW-DF2 its top was over 0.1 eV lower (about 14% of a typical barrier) in 24, and that much higher in 11. Only 10 of the lower ones were converged saddles that lead to the products, and those were at most 0.5 eV lower.", "As a test of the program alone, VASP made r²SCAN+rVV10 single points on the same structures for 1099 steps of smaller fragments without spin. Its barriers differed from our DFT code's by a mean 0.004 eV (0.6% of their mean size), and by at most 0.03."], "outcome": "The top is a saddle that was converged on DFT's forces, with a negative curvature along its mode. DFT relaxations from its two sides gave the structures before and after it. Those could stop at 0.05 eV/Å, so either may be a shelf and no true minimum.", "top_above_the_reactants_eV": {"rev-vdW-DF2": 1.48, "r²SCAN+rVV10": 1.49, "optB88-vdW": 1.45, "RPBE": 1.56, "range": "0.11 eV, 7% of their mean size (0.04 eV without RPBE)"}, "reaction_energy_eV": {"rev-vdW-DF2": 0.02, "r²SCAN+rVV10": 0.04, "optB88-vdW": -0.03, "RPBE": 0.0, "range": "0.07 eV, of values near zero (0.07 eV without RPBE)", "signs": "too near zero to tell"}, "rates": {"about": "By transition-state theory, at kT/h over the highest in free energy of the top and the two sides, with no tunnelling, diffusion or count of equivalent paths. Where two fragments meet, a constant is per site, and is to be multiplied by both coverages. The adsorbate's atoms vibrate harmonically on a rigid slab, with imaginary modes and those under 50 cm⁻¹ raised to that, which understates the entropy of what is loosely bound.", "°C": [200, 300, 400], "forward": {"rev-vdW-DF2_zero_point_change_to_the_top_eV": -0.01, "rev-vdW-DF2_prefactor_over_the_top_at_300_°C_per_s": "1.3e+13", "log10_rate_constant_per_s": {"rev-vdW-DF2": [-2.6, 0.2, 2.2], "r²SCAN+rVV10": [-2.7, 0.1, 2.1], "optB88-vdW": [-2.2, 0.5, 2.4], "RPBE": [-3.5, -0.5, 1.5], "range": [1.3, 1.0, 0.9], "range_without_RPBE": [0.5, 0.4, 0.3]}}, "backward": {"rev-vdW-DF2_zero_point_change_to_the_top_eV": -0.04, "rev-vdW-DF2_prefactor_over_the_top_at_300_°C_per_s": "8.9e+12", "log10_rate_constant_per_s": {"rev-vdW-DF2": [-2.2, 0.5, 2.4], "r²SCAN+rVV10": [-2.0, 0.6, 2.5], "optB88-vdW": [-2.4, 0.3, 2.2], "RPBE": [-3.3, -0.5, 1.6], "range": [1.3, 1.1, 0.9], "range_without_RPBE": [0.4, 0.3, 0.3]}}}, "in_rev-vdW-DF2": {"apart": {"Ir(cyclo[C(CH2)CHCHCHCH])*": "Ir to 4 Ir; C to 1 Ir (×5)", "Ir*": "Ir to 4 Ir", "cyclo[C(CH2)CHCHCHCH]*": "C to 1 Ir (×6)"}, "along_the_path": {"before": {"eV_against_the_top_on_the_structures_mesh": -1.49, "parting_Ir1–C2_Å": 2.07, "bonded": "Ir to 4 Ir; C to 1 Ir (×5)"}, "top": {"eV_against_the_top_on_the_structures_mesh": 0.0, "parting_Ir1–C2_Å": 2.76, "bonded": "Ir to 4 Ir; C to 1 Ir (×5)"}, "after": {"eV_against_the_top_on_the_structures_mesh": -1.16, "parting_Ir1–C2_Å": 3.23, "bonded": "Ir to 4 Ir; C to 1 Ir (×6)"}}, "at_the_top": {"bonds_to_the_slab_Å": {"Ir1–Ir(s)": [2.45, 2.55, 2.55, 2.61], "C2–Ir(s)": [2.18], "C5–Ir(s)": [2.45], "C6–Ir(s)": [2.23], "C8–Ir(s)": [2.15], "C12–Ir(s)": [2.16]}, "own_bonds_Å": {"C2–C5": 1.45, "C5–C6": 1.47, "C6–C8": 1.45, "C8–C10": 1.44, "C5–C12": 1.46, "C10–C12": 1.49}, "bader_charge_e": -0.24, "bader_charges_e": {"Ir1": -0.09, "C2": -0.12, "C5": -0.04, "C6": -0.13, "C8": -0.08, "C10": -0.09, "C12": -0.09}, "work_function_eV": {"clean": 5.81, "with_it": 4.56}, "d_band_centre_of_the_bonded_atoms_when_clean_eV": -2.02, "largest_move_of_a_slab_atom_Å": 0.2, "wavenumbers_cm-1": "92i 62 87 109 113 152 266 273 338 391 440 550 587 619 669 744 763 804 823 861 882 929 977 993 1014 1024 1166 1197 1272 1297 1321 1365 1416 2929 3000 3033 3059 3084 3112", "structure_Å": "Ir1 0.00 0.00 1.68; C2 -1.65 2.13 2.29; H3 -0.65 2.35 2.70; H4 -2.18 1.34 2.84; C5 -2.45 3.32 2.10; C6 -3.92 3.24 2.05; H7 -4.45 2.34 2.39; C8 -4.45 4.58 2.22; H9 -5.44 4.83 2.59; C10 -3.34 5.50 2.16; H11 -3.40 6.52 2.57; C12 -2.07 4.73 2.11; H13 -1.19 5.09 2.66; Ir(s) 1.30 -1.30 0.06; Ir(s) 1.26 1.52 0.06; Ir(s) -1.53 -1.24 0.06; Ir(s) -1.51 1.53 0.20; Ir(s) -1.48 4.30 0.08; Ir(s) -4.34 4.24 0.10"}}, "doubts": ["Some of these results are doubtful; see the notes after them."], "notes_on_the_results": {"doubts": ["Ir(cyclo[C(CH2)CHCHCHCH])* has a ring that lies on the slab, and holds its Ir by only one carbon, so it's well on the way to splitting."]}, "run_times": ["a search for a fragment's poses with the learned potential PET-MAD (93 atoms): 607 s on 16 vCPUs (AMD EPYC).", "a search for a step's saddles with the learned potential PET-MAD (93 atoms): 2,934 s on 16 vCPUs (AMD EPYC).", "rev-vdW-DF2 search for a saddle and its ends in our DFT code, with the learned potential PET-MAD choosing the steps, 2 runs (93 atoms): 910 to 1,137 s each on 16 vCPUs (AMD EPYC).", "rev-vdW-DF2 relaxation of a slab in our DFT code (80 atoms): 58 s on 16 vCPUs (Intel Xeon).", "rev-vdW-DF2 single point on a slab in our DFT code, with a search for lower electronic states, 3 runs (80 to 93 atoms): 29 to 1,615 s each on 16 vCPUs (AMD EPYC, Intel Xeon).", "r²SCAN+rVV10 single point on a slab in our DFT code, with a search for lower electronic states, 2 runs (80 to 93 atoms): 193 to 358 s each on 16 vCPUs (AMD EPYC, Intel Xeon).", "optB88-vdW single point on a slab in our DFT code, with a search for lower electronic states, 2 runs (80 to 93 atoms): 49 to 76 s each on 16 vCPUs (AMD EPYC).", "RPBE single point on a slab in our DFT code, with a search for lower electronic states, 2 runs (80 to 93 atoms): 56 to 112 s each on 16 vCPUs (AMD EPYC, Intel Xeon).", "searches for saddles and their ends with a learned potential, and not DFT (93 atoms): 18 s on one shared H100.", "rev-vdW-DF2 force constants of an adsorbate by finite differences in our DFT code, 3 runs (93 atoms): 587 to 1,269 s each on 16 vCPUs (AMD EPYC, Intel Xeon)."]}